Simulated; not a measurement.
{"material": "amorphous Si₈₇K₁₃ oxide", "family": "silicate glasses and oxynitrides", "design": {"base": "Si", "second": "K", "second_percent": 13, "third": null, "third_percent": 0, "fourth": null, "fourth_percent": 0, "nitrogen": 0}, "nominal_atomic_percent": {"K": 4.63, "O": 64.35, "Si": 31.02}, "method": "One cell of this glass, which learned potentials quenched from the melt and DFT then relaxed. One cell's values scatter about the glass's. Springs kept the hot anions from pairing. So fast a quench leaves more disorder than a real glass has, and the composition may really crystallise or unmix. VASP then calculated the cells in r²SCAN+rVV10 at one k-point, without spin. A cell counts as relaxed if no force is over 0.15 eV/Å. A learned potential proposes how the ions follow a strain or a field, and directions in which it slides are pinned. That can leave one cell's modulus a fifth too high. The moduli are Voigt's averages, an upper bound. Neighbours are counted within 1.32 times the cation's usual distance to its three nearest anions, and their means are over the cations. The mean bond length averages each kind of bond's median. The formation energy is from the elements' crystals and molecules, whose runs had their own cutoff and k-meshes, with no correction. The electrons' responses are plain r²SCAN's. The spectrum is of independent electrons on a finer mesh, with the empty bands raised by HSE06's shift. Tauc's line is fitted where α is 30,000 to 200,000 per cm, and no gap is given where it ends well below the cells' lowest transitions. The index is at 633 nm, from ε∞ in a finite field, with that spectrum's dispersion.", "check_against_measurements": {"summary": "Against measurements on dense films and bulk glasses of oxides and oxynitrides, this method's mean error, and its root-mean-square error in a change, were: density 1% low and 5% (45 cases); Young's modulus 18% low and 21% (29 cases); index 1% high and 3% (34 cases); dielectric constant κ 3% low and 37% (76 cases); Tauc gap 13% low and 23% (31 cases, and 1 with no value). Over amorphous materials of all sorts, they were 1% high and 2% for 50 bond lengths, and 1% high and 13% for 53 coordination numbers. No formation energy or thermal conductivity was compared.", "properties": {"density": {"bar": "met", "least_change_taken_as_resolved": "12%"}, "Young's modulus": {"bar": "missed, with an error in a change of 21% (23% among films), against a bar of 11% and 64% for predicting no change", "least_change_taken_as_resolved": "26%"}, "refractive index": {"bar": "missed, with an error in a change of 4.1% among films, against a bar of 3.5% and 19% for predicting no change", "least_change_taken_as_resolved": "7%"}, "dielectric constant κ": {"bar": "missed, with an error in a change of 37% (45% among films), against a bar of 15% and 90% for predicting no change", "least_change_taken_as_resolved": "45%"}, "Tauc gap": {"bar": "missed, with an error in a change of 23%, against a bar of 9% and 39% for predicting no change", "least_change_taken_as_resolved": "26%"}, "mean bond length": {"bar": "missed, with an error in a change of 2.7% among films, against a bar of 2% and 22% for predicting no change", "least_change_taken_as_resolved": "4%"}, "mean coordination number": {"bar": "missed, with an error in a change of 13% (15% among films), against a bar of 10% and 69% for predicting no change", "least_change_taken_as_resolved": "17%"}}}, "atoms_in_the_cell": {"K": 4, "O": 64, "Si": 31}, "density_g_per_cm3": 2.198, "youngs_modulus_gpa": 43.175, "mean_coordination": 4.343, "mean_bond_length_angstrom": 1.887, "formation_energy_ev_per_atom": -2.95, "bulk_modulus_gpa": 30.419, "shear_modulus_gpa": 17.086, "failures": [], "structure_from_the_learned_potential": {"cubic_cell_side_angstrom": 11.604, "positions_angstrom": {"K": [[4.664, 10.997, 3.801], [2.36, 1.537, 10.02], [3.982, 2.447, 6.869], [8.345, 6.421, 0.053]], "O": [[8.528, 5.15, 6.703], [5.453, 8.399, 11.024], [8.275, 8.222, 1.773], [0.071, 2.674, 3.835], [10.327, 4.645, 4.946], [1.413, 4.959, 6.785], [9.16, 8.246, 5.05], [7.688, 1.271, 3.919], [0.131, 7.928, 4.373], [7.156, 1.154, 0.863], [5.896, 11.018, 10.96], [5.145, 1.793, 4.554], [10.469, 4.492, 2.348], [6.082, 4.568, 7.232], [11.572, 11.047, 8.362], [10.796, 4.231, 7.547], [8.877, 0.103, 8.19], [2.373, 7.368, 6.513], [1.003, 5.114, 3.753], [2.004, 9.801, 7.335], [8.548, 3.442, 0.874], [0.919, 0.498, 2.6], [7.882, 2.71, 7.564], [10.687, 2.022, 1.498], [6.499, 3.079, 2.547], [10.157, 0.483, 3.652], [0.958, 4.614, 9.434], [5.756, 7.133, 7.963], [7.149, 3.53, 5.088], [1.539, 5.338, 0.324], [1.761, 10.909, 0.431], [5.693, 9.65, 8.709], [6.511, 10.33, 1.826], [3.696, 3.953, 11.444], [11.13, 9.331, 6.435], [6.844, 9.01, 3.996], [11.245, 6.599, 10.621], [3.535, 10.06, 10.23], [2.399, 7.223, 3.223], [1.425, 8.53, 11.037], [10.832, 4.129, 11.393], [8.462, 10.737, 5.205], [2.459, 9.318, 4.792], [10.405, 0.079, 10.537], [3.958, 6.494, 0.42], [3.493, 9.014, 1.006], [8.393, 10.569, 0.048], [7.086, 8.953, 6.578], [4.453, 9.027, 6.508], [6.221, 3.46, 11.516], [0.239, 8.417, 8.751], [5.405, 5.147, 9.727], [10.374, 9.027, 10.831], [3.288, 5.438, 4.982], [3.201, 4.89, 2.324], [1.481, 2.549, 7.858], [10.826, 10.611, 1.253], [9.443, 1.451, 5.942], [3.773, 5.463, 7.644], [10.662, 6.718, 6.51], [5.627, 7.856, 2.027], [1.191, 9.466, 2.539], [4.663, 2.556, 9.424], [10.364, 1.879, 8.5]], "Si": [[2.503, 5.633, 3.569], [10.659, 8.035, 5.583], [2.86, 8.882, 6.314], [0.432, 9.649, 7.724], [0.754, 10.765, 1.717], [1.517, 8.468, 3.747], [11.273, 4.245, 3.736], [11.229, 1.43, 2.919], [9.968, 10.45, 11.504], [2.547, 9.613, 11.445], [9.064, 1.625, 7.499], [4.654, 7.89, 0.762], [10.124, 5.19, 6.451], [3.108, 5.152, 0.717], [5.76, 8.658, 7.433], [10.34, 0.308, 8.953], [0.78, 3.933, 7.923], [5.17, 9.791, 10.215], [6.966, 8.796, 2.36], [7.893, 9.234, 5.199], [2.723, 5.789, 6.48], [8.91, 0.584, 4.679], [5.29, 5.59, 8.184], [0.025, 8.136, 10.318], [7.069, 2.763, 1.075], [7.427, 3.969, 6.603], [5.002, 3.679, 10.442], [6.995, 11.197, 0.544], [6.494, 2.41, 4.062], [10.133, 3.499, 1.109], [0.372, 5.141, 10.818]]}}, "structure_relaxed_by_dft": {"cubic_cell_side_angstrom": 11.572, "positions_angstrom": {"K": [[4.657, 10.967, 3.786], [2.343, 1.548, 10.015], [3.94, 2.448, 6.829], [8.339, 6.397, 0.075]], "O": [[8.488, 5.158, 6.71], [5.442, 8.378, 10.971], [8.296, 8.233, 1.762], [0.072, 2.665, 3.85], [10.292, 4.649, 4.947], [1.393, 4.93, 6.76], [9.148, 8.234, 5.012], [7.701, 1.302, 3.885], [0.15, 7.882, 4.359], [7.12, 1.153, 0.878], [5.855, 11.007, 10.924], [5.152, 1.784, 4.545], [10.436, 4.474, 2.354], [6.033, 4.564, 7.202], [11.544, 11.036, 8.341], [10.749, 4.233, 7.553], [8.845, 0.098, 8.182], [2.337, 7.352, 6.484], [1.012, 5.095, 3.746], [2.018, 9.796, 7.308], [8.529, 3.423, 0.869], [0.937, 0.489, 2.599], [7.84, 2.712, 7.554], [10.674, 2.007, 1.504], [6.476, 3.106, 2.54], [10.151, 0.464, 3.663], [0.979, 4.574, 9.412], [5.736, 7.118, 7.949], [7.142, 3.539, 5.074], [1.533, 5.318, 0.334], [1.742, 10.879, 0.412], [5.677, 9.646, 8.665], [6.48, 10.296, 1.816], [3.679, 3.927, 11.405], [11.111, 9.324, 6.403], [6.82, 8.974, 3.978], [11.214, 6.566, 10.569], [3.509, 10.02, 10.183], [2.419, 7.191, 3.2], [1.422, 8.48, 11.022], [10.81, 4.104, 11.363], [8.41, 10.721, 5.191], [2.456, 9.296, 4.761], [10.391, 0.073, 10.527], [3.942, 6.474, 0.412], [3.505, 9.001, 1.005], [8.352, 10.544, 0.023], [7.083, 8.915, 6.561], [4.448, 8.986, 6.471], [6.203, 3.452, 11.475], [0.251, 8.408, 8.722], [5.381, 5.137, 9.709], [10.339, 8.991, 10.801], [3.291, 5.411, 4.981], [3.213, 4.847, 2.32], [1.445, 2.504, 7.82], [10.78, 10.576, 1.27], [9.412, 1.455, 5.942], [3.729, 5.469, 7.653], [10.629, 6.719, 6.515], [5.646, 7.805, 1.998], [1.191, 9.416, 2.503], [4.65, 2.54, 9.377], [10.316, 1.892, 8.509]], "Si": [[2.516, 5.604, 3.56], [10.642, 8.019, 5.562], [2.851, 8.859, 6.283], [0.441, 9.644, 7.695], [0.748, 10.729, 1.709], [1.525, 8.431, 3.717], [11.245, 4.237, 3.744], [11.218, 1.417, 2.929], [9.93, 10.409, 11.484], [2.537, 9.578, 11.414], [9.023, 1.625, 7.499], [4.655, 7.864, 0.748], [10.086, 5.194, 6.452], [3.103, 5.129, 0.717], [5.751, 8.637, 7.405], [10.309, 0.315, 8.946], [0.765, 3.901, 7.9], [5.145, 9.774, 10.171], [6.964, 8.769, 2.344], [7.873, 9.206, 5.175], [2.696, 5.773, 6.466], [8.893, 0.59, 4.672], [5.253, 5.583, 8.169], [0.025, 8.109, 10.285], [7.046, 2.761, 1.072], [7.393, 3.974, 6.594], [4.985, 3.661, 10.403], [6.961, 11.169, 0.536], [6.493, 2.422, 4.046], [10.112, 3.48, 1.113], [0.378, 5.115, 10.785]]}}, "run_times": ["melt and quench on the learned potential PET-MAD-S 1.6 (with VASP's single points, to correct its pressure), 6 runs (99 to 102 atoms): 6,713 to 7,919 s each on 4 vCPUs (AMD EPYC).", "r²SCAN+rVV10 relaxation in VASP, 6 runs (99 to 102 atoms): 317 to 1,344 s each on 16 vCPUs (AMD EPYC, Intel Xeon).", "r²SCAN response to a field in VASP, 4 runs (99 to 102 atoms): 854 to 1,623 s each on 16 vCPUs (AMD EPYC, Intel Xeon).", "r²SCAN response to a field in VASP (again, by damped steps, as the Born charges had missed their sum rule), 4 runs (99 to 102 atoms): 1,215 to 3,029 s each on 16 vCPUs (AMD EPYC, Intel Xeon).", "r²SCAN+rVV10 force constants in VASP, 4 runs (99 to 102 atoms): 513 to 680 s each on 16 vCPUs (AMD EPYC).", "r²SCAN+rVV10 elastic constants in VASP, 6 runs (99 to 102 atoms): 874 to 1,352 s each on 16 vCPUs (AMD EPYC, Intel Xeon).", "HSE06 levels in VASP, 4 runs (99 to 102 atoms): 148 to 213 s each on 16 vCPUs (AMD EPYC).", "r²SCAN optical spectrum in VASP, 4 runs (99 to 102 atoms): 396 to 865 s each on 16 vCPUs (AMD EPYC)."]}